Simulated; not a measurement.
{"formula": "AgIn3Se5", "space_group": "P1", "property": "relaxed structure and formation energy", "method": {"name": "r²SCAN+rVV10", "program": "dft", "known_error": "On compounds with a large volume per atom in our tests, it missed measured formation enthalpies by 0.06 eV per atom and volumes by 1.7% on average. Its competing phases and elements may have used any of our builds. Put on one zero, their energies agreed within 0.13 meV per atom in nine of ten, but about one magnetic run in fifty ended in another state."}, "notes": ["A learned potential took the relaxation's first steps, and DFT finished it. No distortion of lower symmetry was looked for, except any that an order of spins or orbitals brings, so the crystal may be unstable against one.", "The hull is built from a list of measured and predicted phases of these elements, in the same method. Most of those were relaxed by a learned potential and then loosely by DFT, which in a few left the potential's cell as it was.", "In our tests the cohesive energies of 22 transition metals missed by 0.4 eV per atom on average, and a compound carries its elements' errors in proportion.", "A label such as In1 counts that element's sites, in the structure's order.", "The formation energy is relative to fcc Ag, fcc In and trigonal Se.", "Our list of phases has no other structure of this formula, so none was compared.", "r²SCAN+rVV10 puts Cu's and Ag's filled d levels too high, so such a compound's gap is typically 0.6 to 1.1 eV too narrow, and can close."], "values": {"formation_energy_eV_per_atom": -0.6, "energy_above_hull_meV_per_atom": 1, "cohesive_energy_eV_per_atom": 3.33, "band_gap_eV": 0.88, "gap_is_direct": true, "least_direct_gap_eV": 0.88, "density_g_per_cm3": 5.59, "volume_Å3_per_atom": 27.94, "magnetic_order": "none", "dimensions_of_bonding": 3, "is_polar": true, "nearest_neighbours_Å": {"In–Se": 2.56, "Ag–Se": 2.61}, "neighbours": {"Ag": "4 Se (2 at 2.61, 1 at 2.65 and 1 at 2.75 Å) [AgSe₄ tetrahedron, angles 99 to 119°]", "In1, In2 and In3": "4 Se at 2.56 to 2.67 Å [InSe₄ tetrahedron, angles 102 to 119°]", "Se1, Se2 and Se3": "2 In at 2.56 to 2.57 Å and 1 Ag at 2.61 to 2.65 Å", "Se4": "3 In (2 at 2.63 and 1 at 2.65 Å)", "Se5": "3 In (1 at 2.65, 1 at 2.66 and 1 at 2.67 Å) and 1 Ag at 2.75 Å"}, "shortest_distances_of_other_pairs_Å": {"Ag–In": 3.92}, "lowest_mixture_of_other_formulas": [{"formula": "AgIn5Se8", "space_group": "F-43m", "share_of_atoms": 0.778, "formation_energy_eV_per_atom": -0.63, "structure_is_by_analogy": true}, {"formula": "AgInSe2", "space_group": "I-42d", "share_of_atoms": 0.222, "formation_energy_eV_per_atom": -0.499, "structure_is_from": "the Materials Project"}], "energy_above_that_mixture_meV_per_atom": 1}, "structure": {"cell": {"a": 5.833, "b": 7.163, "c": 7.208, "alpha": 80.8, "beta": 66.04, "gamma": 66.03}, "sites": [["Ag", "1a", 0, 0, 0], ["In", "1a", 0.3984, 0.7922, 0.3633], ["In", "1a", 0.5587, 0.1981, 0.5701], ["In", "1a", 0.7773, 0.5779, 0.789], ["Se", "1a", 0.1489, 0.3124, 0.9047], ["Se", "1a", 0.324, 0.6545, 0.0926], ["Se", "1a", 0.4916, 0.1216, 0.2652], ["Se", "1a", 0.7741, 0.4806, 0.4541], ["Se", "1a", 0.9285, 0.8963, 0.6819]], "relaxed_in": "r²SCAN+rVV10", "before_relaxation": {"source": "a guess, made by putting other elements into another crystal's structure, and relaxing or resizing it with learned potentials", "space_group": "P1", "cell": {"a": 5.881, "b": 7.221, "c": 7.258, "alpha": 80.72, "beta": 66.15, "gamma": 66.07}, "sites": [["Ag", "1a", 0, 0, 0], ["In", "1a", 0.3939, 0.7971, 0.3675], ["In", "1a", 0.5551, 0.2017, 0.5757], ["In", "1a", 0.7757, 0.5819, 0.7936], ["Se", "1a", 0.144, 0.3132, 0.9056], ["Se", "1a", 0.3256, 0.6602, 0.0956], ["Se", "1a", 0.4963, 0.12, 0.2707], ["Se", "1a", 0.7627, 0.4866, 0.463], ["Se", "1a", 0.9258, 0.8987, 0.6837]]}}, "notes_on_the_results": {"notes": ["Through its 4 Se, Ag shares corners with 9 In. Through its 4 Se, each In shares corners with 3 Ag and 6 In (In–Se–In 103 to 109°).", "The AgIn₅Se₈ in the mixture lies 6 meV per atom below a measured form, which is in space group P-42m (COD 1509418).", "The relaxed crystal is itself among the listed phases, one built by analogy with a form of CuIn₃Se₅.", "No moments survive from a start with parallel spins.", "The band gap is direct, at Γ."]}, "run_times": {"relaxation_and_ground_state": ["The learned potential PET-MAD, first guess at the structure, which DFT may not use (9 atoms): 14 s on 4 vCPUs (AMD EPYC).", "r²SCAN+rVV10 single point, 3 runs (9 atoms): from 14 s (48 k-points, spin-polarised) to 23 s (256 k-points) on 16 vCPUs (AMD EPYC), summing to 56 s.", "r²SCAN+rVV10 relaxation (9 atoms, 80 k-points, 5 steps): 20 s on 16 vCPUs (AMD EPYC).", "r²SCAN+rVV10 single point with band energies, 2 runs (9 atoms, 120 k-points): 11 s (bands at 7 k-points) and 34 s (bands at 301 k-points) on 16 vCPUs (AMD EPYC).", "Together these used 33 vCPU-minutes."]}}